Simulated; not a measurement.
{"formula": "YTiO3", "space_group": "Pnma", "property": "band gap and magnetic moments under pressure", "method": {"name": "r²SCAN+U (U = 1.4 eV on Ti), from cells of slightly less and more volume with the shape and atoms relaxed, at 0 K", "program": "dft", "known_error": "In our tests of r²SCAN on nine mostly stiff crystals without moments, the gap's dE/d ln V was on average 1.0 eV from the measured one and its dE/dP 7 meV per GPa, though a soft crystal's error per GPa can be many times that, and those tests say nothing of a magnet's slopes."}, "notes": ["The remaining notes are on the crystal's structure and ground state.", "r²SCAN+U can choose the wrong magnetic order, or give one to a crystal that really has none.", "A U can give moments to a compound with one d electron that really has none, as it does the metal SrVO₃, and VO₂, whose ions really pair."], "caution": "The crystal's structure or ground state is in some doubt; see the notes after the results.", "structure": {"cell": {"a": 5.725, "b": 7.613, "c": 5.332}, "sites": [["Y", "4c", 0.0749, 0.25, 0.4768], ["Ti", "4a", 0, 0, 0], ["O", "4c", 0.4553, 0.25, 0.625], ["O", "8d", 0.1894, 0.5585, 0.6903]], "relaxed_in": "r²SCAN+U (U = 1.4 eV on Ti)", "starting_structure": "a measured one from the Crystallography Open Database"}, "values": {"gap_slope_with_pressure_meV_per_GPa": -12.5, "gap_slope_with_log_volume_eV": 2.33, "least_direct_gap_slope_with_log_volume_eV": 1.47, "log_moment_slope_with_log_volume": 0.08, "hydrostatic_bulk_modulus_GPa": 186}, "measured": ["The measured bulk modulus is 163 GPa, fitted with a pressure derivative of 8.5, at 295 K, by x-ray diffraction under pressure, on a powder (Loa et al., arXiv:cond-mat/0504383, 2005).", "Crystals usually soften as they warm, so a modulus that is measured at room temperature tends to lie below the true one at 0 K.", "Measured: bulk modulus 163 GPa (orthorhombic perovskite (GdFeO3 type), 295 K, synchrotron powder XRD in diamond-anvil cell).", "Measured: bulk modulus 163 GPa (GdFeO3-type perovskite, isothermal, from high-pressure compression)."], "ground_state": {"method": "r²SCAN+U", "program": "dft", "energy_above_hull_meV_per_atom": 0, "band_gap_eV": 1.2, "magnetic_order": "ferromagnetic"}, "notes_on_the_results": {"notes": ["With 2% less and more volume (steps of 0.02 in ln V), and the shape and atoms relaxed, in the same magnetic order, the pressure changes by +3.89 and −3.54 GPa, which is a bulk modulus of 186 GPa. Each 1% of volume changes a by 0.17%, b by 0.45% and c by 0.38%.", "The r²SCAN+U gap changes by −44 meV when squeezed and by +49 meV when stretched, so dE/d ln V is 2.33 eV and dE/dP is −12.5 meV per GPa.", "The least direct gap changes by −26 meV when squeezed and by +33 meV when stretched, so its dE/d ln V is 1.47 eV and its dE/dP is −7.9 meV per GPa.", "The integral of the spin density's size, which is 0.21 μB per atom, changes by −0.15% when squeezed and by +0.16% when stretched, so d ln m/d ln V is 0.08. The net moment doesn't change.", "The remaining notes are on the crystal's structure and ground state.", "Learned potentials relaxed some other structures of this formula and put them higher, and DFT didn't calculate them, so one may still be lower."]}, "run_times": {"this_property": ["r²SCAN+U relaxation in a fixed cell, 8 runs (20 atoms, 180 k-points, spin-polarised): from 24 s (1 step) to 2.5 min (6 steps) on 16 vCPUs, summing to 9.8 min.", "r²SCAN+U single point with band energies, 3 runs (20 atoms, 180 k-points, spin-polarised): from 18 s to 49 s (both of those: bands at 57 k-points) on 16 vCPUs, summing to 85 s.", "Together these used 3.0 vCPU-hours."]}}